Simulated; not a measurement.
{"formula": "WPd4Pt", "space_group": "P2/m", "property": "electric field gradients and quadrupole couplings", "method": {"name": "r²SCAN", "program": "our DFT code", "known_error": "These runs use's own PAW data, which differ from the ground state's."}, "notes": ["The gradients are for atoms at rest. Vzz is the tensor's principal value of largest size. A coupling is the size of eQVzz/h, for the isotope's tabulated quadrupole moment Q (Stone, IAEA, INDC(NDS)-0833, 2021). A site's number counts its element's sites in the structure's order.", "Spin–orbit coupling is left out, which can move the gradients at and beside W and Pt. In our tests it moved some heavy elements' by next to nothing, and Bi's in Bi₂Se₃ by over half.", "We haven't compared a gradient at W and Pt with measurement, so the known error doesn't cover it."], "caution": "Some of these results are doubtful; see the notes after them.", "structure": {"cell": {"a": 4.815, "b": 2.767, "c": 6.759, "beta": 90.68}, "sites": [["W", "1a", 0, 0, 0], ["Pd", "2m", 0.323, 0, 0.3285], ["Pd", "2n", 0.165, 0.5, 0.6719], ["Pt", "1e", 0.5, 0.5, 0]], "relaxed_in": "r²SCAN", "starting_structure": "a calculated one from the Alexandria database"}, "values": {"sites": {"W": {"Vzz_1e21_V_per_m2": -12.8, "asymmetry": 0.53}, "Pd1": {"Vzz_1e21_V_per_m2": 7.08, "asymmetry": 0.34, "isotope": "105Pd", "quadrupole_coupling_size_MHz": 113, "highest_NQR_line_MHz": 33.2}, "Pd2": {"Vzz_1e21_V_per_m2": 6.06, "asymmetry": 0.29, "isotope": "105Pd", "quadrupole_coupling_size_MHz": 96.7, "highest_NQR_line_MHz": 28.5}, "Pt": {"Vzz_1e21_V_per_m2": 5.8, "asymmetry": 0.55, "Vzz_axis": "at 65° to its shortest bond (to Pd)"}}}, "ground_state": {"method": "r²SCAN", "program": "our DFT code", "energy_above_hull_meV_per_atom": 75, "magnetic_order": "none"}, "notes_on_the_results": {"notes": ["By Löwdin's projections in our DFT code, Pt's d orbitals hold 8.91 electrons, and dxy + dx²−y² − (dxz + dyz)/2 − dz² is +0.15, with z along the axis of Vzz. These counts move charge from anions to cations, so they compare only between sites with like neighbours, and to about 0.03 electron. A positive imbalance makes Vzz more positive, but uneven p orbitals, which aren't counted, often outweigh it.", "The gradient at Pd1, Pd2 and Pt is what is left of large parts that cancel. In our repeats of gradients over 0.3 × 10²¹ V/m² that passed our other checks, our DFT code's and VASP's sizes differed by over a quarter at 3 of 36 sites of Pd.", "At W, Pd1 and Pd2, a coarser mesh of k-points may change the gradient by up to a quarter, or by 0.04 × 10²¹ V/m² where it is small."]}, "run_times": {"this_property": ["Our DFT code, r²SCAN single point with electric field gradients (6 atoms, 4,320 k-points): 49 s on 16 vCPUs (Intel Xeon).", "Our DFT code, r²SCAN single point with electric field gradients on a coarser k-mesh as a check (6 atoms, 2,040 k-points): 52 s on 4 vCPUs (Intel Xeon).", "Our DFT code, r²SCAN single point (6 atoms, 900 k-points): 32 s on 4 vCPUs (AMD EPYC).", "Together these used 19 vCPU-minutes."]}}